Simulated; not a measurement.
{"formula": "LiTlO", "space_group": "Pmmn", "property": "electric field gradients and quadrupole couplings", "method": {"name": "r²SCAN+rVV10", "program": "dft", "known_error": "In our tests on 74 crystals, 83 quadrupole couplings of various elements lay typically 10% from the measured ones, and within 25% four times in five, though small ones can be far off."}, "notes": ["The gradients are for atoms at rest. Vzz is the tensor's principal value of largest size. A coupling is the size of eQVzz/h, for the isotope's tabulated quadrupole moment Q (Stone, IAEA, INDC(NDS)-0833, 2021).", "Spin–orbit coupling is left out, which can move the gradients at and beside Tl. In our tests it moved some heavy elements' by next to nothing, and Bi's in Bi₂Se₃ by over half.", "We haven't compared a gradient at Tl with measurement, so the known error doesn't cover it."], "caution": "The crystal's structure or ground state is in some doubt; see the notes after the results.", "structure": {"origin_choice": 2, "cell": {"a": 3.31, "b": 3.521, "c": 8.375}, "sites": [["Li", "2a", 0.25, 0.25, 0.0258], ["Tl", "2a", 0.25, 0.25, 0.6812], ["O", "2b", 0.25, 0.75, 0.1155]], "relaxed_in": "r²SCAN+rVV10", "starting_structure": "a calculated one from the Open Quantum Materials Database"}, "values": {"sites": {"Li": {"Vzz_1e21_V_per_m2": -0.191, "asymmetry": 0.21, "Vzz_axis": "along b", "isotope": "7Li", "quadrupole_coupling_size_MHz": 0.185, "highest_NQR_line_MHz": 0.093}, "Tl": {"Vzz_1e21_V_per_m2": 42.0, "asymmetry": 0.51}, "O": {"Vzz_1e21_V_per_m2": -1.85, "asymmetry": 0.44, "isotope": "17O", "quadrupole_coupling_size_MHz": 1.15, "highest_NQR_line_MHz": 0.332}}}, "ground_state": {"method": "r²SCAN+rVV10", "program": "dft", "energy_above_hull_meV_per_atom": 20, "magnetic_order": "none"}, "notes_on_the_results": {"notes": ["The remaining notes are on the crystal's structure and ground state.", "At its size, the gap in r²SCAN+rVV10 is typically 20 to 40% too narrow, by our tests, and can be under half the real one."]}, "run_times": {"this_property": ["r²SCAN+rVV10 single point with electric field gradients (6 atoms, 384 k-points): 7 s on 4 vCPUs (Intel Xeon)."]}}